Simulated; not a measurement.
{"formula": "Li3As", "space_group": "P6_3/mmc", "property": "electric field gradients and quadrupole couplings", "method": {"name": "r²SCAN", "program": "dft", "known_error": "In our tests on 74 crystals, 83 quadrupole couplings of various elements lay typically 10% from the measured ones, and within 25% four times in five, though small ones can be far off."}, "notes": ["The gradients are for atoms at rest. Vzz is the tensor's principal value of largest size. A coupling is the size of eQVzz/h, for the isotope's tabulated quadrupole moment Q (Stone, IAEA, INDC(NDS)-0833, 2021). A site's number counts its element's sites in the structure's order."], "caution": "The crystal's structure or ground state is in some doubt; see the notes after the results.", "values": {"sites": {"Li1": {"Vzz_1e21_V_per_m2": 0.27, "asymmetry": 0.0, "isotope": "7Li", "quadrupole_coupling_size_MHz": 0.264, "highest_NQR_line_MHz": 0.132}, "Li2": {"Vzz_1e21_V_per_m2": -0.068, "asymmetry": 0.0, "isotope": "7Li", "quadrupole_coupling_size_MHz": 0.066, "highest_NQR_line_MHz": 0.033}, "As": {"Vzz_1e21_V_per_m2": 2.72, "asymmetry": 0.0, "Vzz_axis": "along c (towards a neighbouring Li)", "isotope": "75As", "quadrupole_coupling_size_MHz": 20.5, "highest_NQR_line_MHz": 10.2}}}, "structure": {"cell": {"a": 4.353, "c": 7.772}, "sites": [["Li", "2b", 0, 0, 0.25], ["Li", "4f", "1/3", "2/3", 0.5848], ["As", "2c", "1/3", "2/3", 0.25]], "relaxed_in": "r²SCAN", "starting_structure": "a measured one from the Crystallography Open Database"}, "ground_state": {"method": "r²SCAN", "program": "dft", "energy_above_hull_meV_per_atom": 0, "magnetic_order": "none"}, "notes_on_the_results": {"notes": ["By Löwdin's projections, As's p orbital along the axis of Vzz holds 1.63 electrons, and the two across it 1.66 each on average. These counts move charge from anions to cations, so they compare only between sites with like neighbours, and to about 0.03 electron. In our tests an imbalance of under 0.2 electron followed the gradient poorly.", "The remaining notes are on the crystal's structure and ground state.", "Learned potentials relaxed some other structures of this formula and put them higher, and DFT didn't calculate them, so one may still be lower.", "At its size, the gap in r²SCAN is typically 20 to 40% too narrow, by our tests, and can be under half the real one."]}, "run_times": {"this_property": ["r²SCAN single point with electric field gradients (8 atoms, 405 k-points): 4 s on 4 vCPUs (AMD EPYC).", "r²SCAN single point (8 atoms, 405 k-points): 4 s on 4 vCPUs (AMD EPYC).", "Together these used 32 vCPU-seconds."]}}